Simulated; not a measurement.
{"formula": "Sm2CuAs3O", "space_group": "Pnma", "property": "orbital make-up of the electronic states", "method": {"name": "r²SCAN, with Löwdin's projections of the states", "program": "our DFT code", "known_error": "In our tests on 61 crystals, our DFT code and VASP agreed within 0.05 eV on a centre and 1 point on a share nine times in ten, but another choice of orbitals often changes a share by 10 to 60% of itself, and typically moves a centre by 0.1 eV, or by 0.3 for an early metal's d and 0.7 for a metal's p."}, "notes": ["Our DFT code projects the states on free atoms' orbitals, made orthogonal by Löwdin's method, and our own script averages over energy, so counts and shares are approximate.", "A shell's centre is the mean energy of the middle 80% of its filled states, over all its element's atoms, and its marks are the means around their 10% and 90% points. Its count includes its share of the bonds, so a formally empty shell has one too.", "What a shell has below the lowest energy that is counted, as in the 2s bands of N, O and F, is left out, so its count can be short.", "Energies are from the Fermi level, and states are counted down to −12 eV, or −17 for As 4s. A shell may have gaps between its marks, so its centre is a mean and needn't be a level. Weight in a distant band can pull a mark far out, and the centre too.", "Densities of states are of both spins, and are converged to about 5%, except beside narrow peaks and in dips. Those at the Fermi level are averaged over about 0.1 eV, so beside a steep edge they take in its tail.", "The rest of the states lies in shells that aren't named, such as most elements' outer s, or in no orbital, as between the atoms. Most metals' empty p shells aren't projected on, so their neighbours' counts and shares take in part of that weight.", "The d shell of Sm is wide enough to take in part of the neighbours' states, so its weight in the filled states and at the Fermi level can be too high.", "The remaining notes are on the crystal's structure and ground state.", "Sm is calculated as trivalent, with its 4f electrons held in the core, so their moment and levels are left out. Its PAW file is pslibrary's, regenerated with an added f projector that was set by agreement with VASP."], "values": {"filled_shells": {"Sm 5d": {"electrons_per_atom": 1.8, "centre_eV": -3.61, "lower_mark_eV": -7.8, "upper_mark_eV": -1.0}, "Cu 3d": {"electrons_per_atom": 9.7, "centre_eV": -3.06, "lower_mark_eV": -4.2, "upper_mark_eV": -1.7}, "As 4s": {"electrons_per_atom": 1.6, "centre_eV": -11.12, "lower_mark_eV": -13.2, "upper_mark_eV": -6.2}, "As 4p": {"electrons_per_atom": 3.6, "centre_eV": -3.26, "lower_mark_eV": -5.7, "upper_mark_eV": -1.1}, "O 2p": {"electrons_per_atom": 4.8, "centre_eV": -4.75, "lower_mark_eV": -5.6, "upper_mark_eV": -3.5}}, "states_at_the_fermi_level_per_eV_per_atom": 0.11, "mean_states_per_eV_per_atom_in_ranges_from_the_fermi_level": {"−1.5 to 0 eV": 0.33, "−0.3 to 0 eV": 0.11, "0 to 0.3 eV": 0.13, "0 to 1.5 eV": 0.17}, "shares_at_the_fermi_level_percent": {"As 4p": 62, "Sm 5d": 16, "Cu 3d": 11, "As 4s": 7, "O 2p": 1, "the rest": 4}, "states_at_the_fermi_level_per_eV_per_atom_of_its_element": {"Sm 5d": 0.06, "Cu 3d": 0.08, "As 4s": 0.018, "As 4p": 0.15, "O 2p": 0.006}}, "structure": {"cell": {"a": 34.643, "b": 3.966, "c": 3.986}, "sites": [["Sm", "4c", 0.0333, 0.25, 0.2494], ["Sm", "4c", 0.3245, 0.25, 0.186], ["Cu", "4c", 0.25, 0.25, 0.685], ["As", "4c", 0.1054, 0.25, 0.751], ["As", "4c", 0.2062, 0.25, 0.1854], ["As", "4c", 0.3932, 0.25, 0.6626], ["O", "4c", 0.5, 0.25, 0.7511]], "relaxed_in": "r²SCAN", "starting_structure": "a calculated one from the Materials Project"}, "ground_state": {"method": "r²SCAN", "program": "our DFT code", "energy_above_hull_meV_per_atom": 0, "magnetic_order_without_4f_moments": "none"}, "notes_on_the_results": {"notes": ["Within 1.5 eV of the Fermi level the density of states, per eV and atom and averaged over about 0.1 eV, is highest (0.56) at the lower end of that range. Within 1.5 eV of the Fermi level it is lowest (0.10) at −0.15 eV."]}, "run_times": {"this_property": ["Our DFT code, r²SCAN single point with density of states (28 atoms, 243 k-points, 867-point k-mesh for the density of states): 3.4 min on 16 vCPUs (AMD EPYC)."]}}